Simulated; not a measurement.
{"formula": "Sc6SbAs3S2", "space_group": "C2/m", "property": "relaxed structure and formation energy", "method": {"name": "r²SCAN", "program": "dft", "known_error": "On compounds other than oxides and halides in our tests, it missed measured formation enthalpies by 0.06 eV per atom and volumes by 1.6% on average. Its competing phases and elements may have used any of our builds. Put on one zero, their energies agreed within 0.13 meV per atom in nine of ten, but about one magnetic run in fifty ended in another state."}, "notes": ["A learned potential took the relaxation's first steps, and DFT finished it. No distortion of lower symmetry was looked for, except any that an order of spins or orbitals brings, so the crystal may be unstable against one.", "The values with spin–orbit coupling rest on a further run, with no atom moved. All the others leave it out.", "The hull is built from a list of measured and predicted phases of these elements, in the same method. Most of those were relaxed by a learned potential and then loosely by DFT, which in a few left the potential's cell as it was.", "In our tests the cohesive energies of 22 transition metals missed by 0.4 eV per atom on average, and a compound carries its elements' errors in proportion.", "The states at the Fermi level are averaged over about 0.1 eV.", "A label such as Sc1 counts that element's sites, in the structure's order.", "Our list of phases has no other structure of this formula, so none was compared."], "structure": {"cell": {"a": 16.829, "b": 3.863, "c": 7.754, "beta": 103.28}, "sites": [["Sc", "4i", 0.1677, 0, 0.5849], ["Sc", "4i", 0.1736, 0, 0.0867], ["Sc", "4i", 0.4979, 0, 0.7336], ["Sb", "2a", 0, 0, 0], ["As", "2c", 0, 0, 0.5], ["As", "4i", 0.3351, 0, 0.1689], ["S", "4i", 0.3304, 0, 0.662]], "relaxed_in": "r²SCAN", "before_relaxation": {"source": "a calculated one from the Alexandria database", "space_group": "C2/m", "cell": {"a": 16.836, "b": 3.867, "c": 7.775, "beta": 103.11}, "sites": [["Sc", "4i", 0.1684, 0, 0.5845], ["Sc", "4i", 0.1746, 0, 0.0891], ["Sc", "4i", 0.4964, 0, 0.7321], ["Sb", "2a", 0, 0, 0], ["As", "2c", 0, 0, 0.5], ["As", "4i", 0.3363, 0, 0.1685], ["S", "4i", 0.3303, 0, 0.662]]}}, "values": {"formation_energy_eV_per_atom": -1.675, "energy_above_hull_meV_per_atom": 38, "cohesive_energy_eV_per_atom": 5.11, "band_gap_eV": 0.0, "states_at_fermi_level_per_eV_per_atom": 0.31, "unenhanced_sommerfeld_coefficient_mJ_per_K2_per_mol_of_atoms": 0.74, "density_g_per_cm3": 4.61, "volume_Å3_per_atom": 20.44, "magnetic_order": "none", "formation_energy_with_spin_orbit_eV_per_atom": -1.675, "band_gap_with_spin_orbit_eV": 0.0, "states_at_fermi_level_with_spin_orbit_per_eV_per_atom": 0.31, "dimensions_of_bonding": 3, "is_polar": false, "nearest_neighbours_Å": {"Sc–As": 2.65, "Sc–S": 2.66, "Sc–Sb": 2.82}, "neighbours": {"Sc1": "3 S (1 at 2.66 and 2 at 2.72 Å) and 3 As (2 at 2.72 and 1 at 2.75 Å) [ScS₃As₃ octahedron]", "Sc2": "3 As (1 at 2.65 and 2 at 2.75 Å), 2 S at 2.76 Å and 1 Sb at 2.84 Å", "Sc3": "3 As (2 at 2.65 and 1 at 2.74 Å), 1 S at 2.75 Å, 2 Sb at 2.82 Å and 1 Sc at 3.64 Å [ScAs₃S, with angles of 91, 92, 93 and 176°]", "Sb": "6 Sc (4 at 2.82 and 2 at 2.84 Å) [octahedron, angles 86 to 94°]", "As1": "6 Sc (4 at 2.65 and 2 at 2.75 Å)", "As2": "6 Sc at 2.65 to 2.75 Å", "S": "6 Sc at 2.66 to 2.76 Å"}, "shortest_distances_of_other_pairs_Å": {"Sb–Sb": 3.86}, "lowest_mixture_of_other_formulas": [{"formula": "Sc3As2S", "space_group": "Immm", "share_of_atoms": 0.75, "formation_energy_eV_per_atom": -1.797, "structure_is_from": "OQMD"}, {"formula": "Sc2SbS", "space_group": "Pnma", "share_of_atoms": 0.167, "formation_energy_eV_per_atom": -1.631, "structure_is_from": "OQMD"}, {"formula": "ScSb", "space_group": "Fm-3m", "share_of_atoms": 0.083, "formation_energy_eV_per_atom": -1.121, "structure_is_from": "the Materials Project"}], "energy_above_that_mixture_meV_per_atom": 38}, "notes_on_the_results": {"notes": ["Through its 3 As and 3 S, Sc1 shares edges with 12 Sc, and corners with 6 Sc (Sc–S/As–Sc 176 to 180°). Through its 3 As and 2 S, Sc2 shares edges with 8 Sc, and corners with 9 Sc (Sc–S/As–Sc 93 to 179°). Through its 3 As and 1 S, Sc3 shares edges with 5 Sc, and corners with 10 Sc (Sc–As/S–Sc 93 to 180°). That count leaves out Sb.", "The formation energy is relative to hcp Sc (ferromagnetic in r²SCAN, unlike the real metal; the moments lower that metal by about 40 meV per Sc atom), rhombohedral Sb, black As (not its usual form) and orthorhombic S₈.", "No lower state came from starting with parallel spins."]}, "run_times": {"relaxation_and_ground_state": ["The learned potential PET-MAD, first guess at the structure, which DFT may not use (12 atoms): 11 s on 4 vCPUs (AMD EPYC).", "r²SCAN single point, 2 runs (12 atoms): 13 s (162 k-points, light settings) and 16 s (36 k-points, spin-polarised) on 4 vCPUs (AMD EPYC).", "r²SCAN single point, 3 runs (12 atoms): from 10 s (162 k-points, spin-polarised, light settings) to 14 s (392 k-points) on 16 vCPUs (AMD EPYC), summing to 35 s.", "r²SCAN relaxation (12 atoms, 160 k-points, 5 steps): 12 s on 16 vCPUs (AMD EPYC).", "r²SCAN single point with band energies (12 atoms, 200 k-points, bands at 282 k-points): 17 s on 16 vCPUs (AMD EPYC).", "r²SCAN single point with density of states (12 atoms, 96 k-points, 768-point k-mesh for the density of states): 14 s on 16 vCPUs (AMD EPYC).", "r²SCAN+SOC single point with density of states (12 atoms, 96 k-points, 768-point k-mesh for the density of states): 46 s on 16 vCPUs (AMD EPYC).", "Together these used 36 vCPU-minutes."]}}